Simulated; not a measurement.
{"formula": "DySnGe", "space_group": "Cmcm", "property": "orbital make-up of the electronic states", "method": {"name": "r²SCAN, with Löwdin's projections of the states", "program": "our DFT code", "known_error": "In our tests on 61 crystals, our DFT code and VASP agreed within 0.05 eV on a centre and 1 point on a share nine times in ten, but another choice of orbitals often changes a share by 10 to 60% of itself, and typically moves a centre by 0.1 eV, or by 0.3 for an early metal's d and 0.7 for a metal's p."}, "notes": ["Our DFT code projects the states on free atoms' orbitals, made orthogonal by Löwdin's method, and our own script averages over energy, so counts and shares are approximate.", "A shell's centre is the mean energy of the middle 80% of its filled states, over all its element's atoms, and its marks are the means around their 10% and 90% points. Its count includes its share of the bonds, so a formally empty shell has one too.", "Energies are from the Fermi level, and states are counted down to −17 eV. A shell may have gaps between its marks, so its centre is a mean and needn't be a level. Weight in a distant band can pull a mark far out, and the centre too.", "Densities of states are of both spins, and are converged to about 5%, except beside narrow peaks and in dips. Those at the Fermi level are averaged over about 0.1 eV, so beside a steep edge they take in its tail.", "The rest of the states lies in shells that aren't named, such as most elements' outer s, or in no orbital, as between the atoms. Most metals' empty p shells aren't projected on, so their neighbours' counts and shares take in part of that weight.", "The d shell of Dy is wide enough to take in part of the neighbours' states, so its weight in the filled states and at the Fermi level can be too high.", "These states are calculated without spin–orbit coupling, which would split Sn 5p.", "The remaining notes are on the crystal's structure and ground state.", "Dy is calculated as trivalent, with its 4f electrons held in the core, so their moment and levels are left out. Its PAW file is pslibrary's, regenerated with an added f projector that was set by agreement with VASP.", "The ground state's values with spin–orbit coupling are our DFT code's without it, plus the changes that VASP finds in r²SCAN, since our DFT code can't add it with our PAW files that hold 4f electrons in the core."], "values": {"filled_shells": {"Dy 5d": {"electrons_per_atom": 2.2, "centre_eV": -2.26, "lower_mark_eV": -7.7, "upper_mark_eV": -0.4}, "Sn 5s": {"electrons_per_atom": 1.4, "centre_eV": -7.22, "lower_mark_eV": -10.0, "upper_mark_eV": -2.9}, "Sn 5p": {"electrons_per_atom": 2.6, "centre_eV": -2.74, "lower_mark_eV": -7.7, "upper_mark_eV": -0.5}, "Ge 4s": {"electrons_per_atom": 1.4, "centre_eV": -8.32, "lower_mark_eV": -10.7, "upper_mark_eV": -4.0}, "Ge 4p": {"electrons_per_atom": 2.8, "centre_eV": -2.61, "lower_mark_eV": -6.5, "upper_mark_eV": -0.9}}, "states_at_the_fermi_level_per_eV_per_atom": 0.4, "mean_states_per_eV_per_atom_in_ranges_from_the_fermi_level": {"−1.5 to 0 eV": 0.57, "−0.3 to 0 eV": 0.43, "0 to 0.3 eV": 0.35, "0 to 1.5 eV": 0.3}, "shares_at_the_fermi_level_percent": {"Dy 5d": 43, "Sn 5p": 32, "Ge 4p": 18, "Sn 5s": 3, "Ge 4s": 2, "the rest": 2}, "states_at_the_fermi_level_per_eV_per_atom_of_its_element": {"Dy 5d": 0.5, "Sn 5s": 0.034, "Sn 5p": 0.38, "Ge 4s": 0.022, "Ge 4p": 0.22}}, "structure": {"cell": {"a": 4.237, "b": 16.592, "c": 4.028}, "sites": [["Dy", "4c", 0, 0.0956, 0.25], ["Sn", "4c", 0, 0.7442, 0.25], ["Ge", "4c", 0, 0.4496, 0.25]], "relaxed_in": "r²SCAN", "starting_structure": "a calculated one from the Materials Project"}, "ground_state": {"method": "r²SCAN", "program": "our DFT code", "energy_above_hull_meV_per_atom": 0, "magnetic_order_without_4f_moments": "none"}, "notes_on_the_results": {"notes": ["Within 1.5 eV of the Fermi level the density of states, per eV and atom and averaged over about 0.1 eV, is highest (0.70) at −1.15 eV. Within 1.5 eV of the Fermi level it is lowest (0.23) at +1.15 eV."]}, "run_times": {"this_property": ["Our DFT code, r²SCAN single point with density of states (6 atoms, 9×9×9 k-mesh, 16×16×16 k-mesh for the density of states): 27 s on 16 vCPUs (AMD EPYC)."]}}